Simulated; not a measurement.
{"formula": "C14H26Cl8Cu2N4O2", "space_group": "P-1", "property": "magnetic ground state among collinear orders", "method": {"name": "r²SCAN+rVV10", "program": "dft", "known_error": "On insulators without a U in our tests, it told rightly whether a magnet has a net moment or is an antiferromagnet in 124 of 135, missed measured ordered moments by 0.4 μB on average, and gave an order to 9 of 22 that really have none. Its competing phases and elements may have used any of our builds. Put on one zero, their energies agreed within 0.13 meV per atom in nine of ten, but about one magnetic run in fifty ended in another state."}, "notes": ["The formula unit of a net moment is CuC₇ON₂H₁₃Cl₄.", "The moments are spins alone, and a site's is that within a sphere whose radius is about 0.4 of its atom's shortest bond.", "A label such as Cl1 counts that element's sites, in the structure's order.", "r²SCAN binds monovalent Cu in oxides too weakly against divalent Cu and the metal, by about 0.1 eV for each Cu atom in our test against measurement. So it makes Cu₂O unstable against CuO and Cu, though the real one is stable. r²SCAN binds monovalent Cu in halides too weakly against divalent Cu and the metal, by 0.3 to 0.5 eV for each Cu atom in our tests against measurement. So it makes the real CuCl, CuBr and CuI unstable, and halides with less Cu too stable.", "Without a U, the gap in r²SCAN+rVV10 of a compound with moments on an open d shell can be several times too narrow."], "caution": "Some of these results are doubtful; see the notes after them.", "structure": {"cell": {"a": 6.233, "b": 9.046, "c": 11.51, "alpha": 72.93, "beta": 88.43, "gamma": 79.61}, "sites": [["N", "2i", 0.1243, 0.2914, 0.0304], ["N", "2i", 0.2546, 0.8566, 0.5734], ["H", "2i", 0.0069, 0.0087, 0.6311], ["H", "2i", 0.0757, 0.6774, 0.5807], ["H", "2i", 0.0877, 0.8426, 1.003], ["H", "2i", 0.1473, 0.4403, 0.2605], ["H", "2i", 0.1697, 0.0998, 0.5127], ["H", "2i", 0.145, 0.7348, 0.319], ["H", "2i", 0.2069, 0.2872, 0.9522], ["H", "2i", 0.2868, 0.8471, 0.8116], ["H", "2i", 0.2845, 0.5914, 0.4167], ["H", "2i", 0.3204, 0.8446, 0.4927], ["H", "2i", 0.3295, 0.4291, 0.0663], ["H", "2i", 0.3349, 0.6146, 0.6546], ["H", "2i", 0.3808, 0.8782, 0.6205], ["Cu", "2i", 0.4512, 0.2443, 0.7041], ["C", "2i", 0.0444, 0.7842, 0.94], ["C", "2i", 0.0832, 0.0015, 0.5462], ["C", "2i", 0.0834, 0.7044, 0.7587], ["C", "2i", 0.0885, 0.3773, 0.2049], ["C", "2i", 0.1528, 0.7829, 0.8344], ["C", "2i", 0.1867, 0.7045, 0.6399], ["C", "2i", 0.1918, 0.3722, 0.0987], ["O", "2i", 0.2711, 0.7058, 0.3762], ["Cl", "2i", 0.1371, 0.1823, 0.791], ["Cl", "2i", 0.2915, 0.3591, 0.5019], ["Cl", "2i", 0.4091, 0.0209, 0.299], ["Cl", "2i", 0.4835, 0.6375, 0.1514]], "relaxed_in": "r²SCAN+rVV10", "starting_structure": "a measured one from the Crystallography Open Database"}, "values": {"magnetic_order": "antiferromagnetic", "kind_of_order_is_decided_in_this_method": false, "net_moment_μB_per_formula_unit": 0.0, "site_moments_μB": {"Cu": [0.63, -0.63], "O": [0.03, -0.03], "Cl1": [0.08, -0.08], "Cl3": [0.03, -0.03], "Cl4": [0.07, -0.07]}, "list_of_orders": [{"order": "spins opposed in all of the Cu–Cu pairs at 5.65 Å, none at 6.92 Å and all at 7.28 Å", "energy_meV_per_magnetic_atom": -0.2}, {"order": "spins opposed in all of the Cu–Cu pairs at 5.65 Å, all at 6.92 Å and none at 7.28 Å", "energy_meV_per_magnetic_atom": -0.2}, {"order": "spins opposed in all of the Cu–Cu pairs at 5.65 Å, none at 6.92 Å and none at 7.28 Å", "energy_meV_per_magnetic_atom": -0.2}, {"order": "the ground state's order (spins opposed in all of the Cu–Cu pairs at 5.65 Å, all at 6.92 Å and all at 7.28 Å)", "energy_meV_per_magnetic_atom": -0.2}, {"order": "parallel spins", "energy_meV_per_magnetic_atom": 0}]}, "ground_state": {"method": "r²SCAN+rVV10", "program": "dft", "energy_above_hull_meV_per_atom": 141}, "notes_on_the_results": {"notes": ["By their coarse meshes of k-points, the list's energies can be several meV off.", "The lowest orders that were compared lie within 1 meV per magnetic atom of each other, so in this method the crystal would order only below about 10 K, if at all, unless other pairs of spins couple more strongly.", "Its volume ends 5% smaller than in the measured structure from which it began. The calculation leaves out thermal and zero-point expansion.", "The magnetic order is undecided, since the lowest states are too close to rank with confidence. One of them has a net moment of 1.0 μB per formula unit, and the values are for another. Spins are opposed in all of the Cu–Cu pairs at 5.65 Å and in none at 6.23 Å. The spins form alternating (001) layers, 4.5 to 6.5 Å apart.", "This is the lowest state found from 17 collinear starts. The list's distances and energies, per Cu, are from rougher runs with fewer k-points, on the structure relaxed from parallel spins. With the full k-points, and relaxed only where that promised a gain, this state lies 0.2 meV per Cu below parallel spins. Relaxing this order promised next to no gain, so its structure is the one to which the parallel start relaxed. The gap depends on the order: in r²SCAN+rVV10 and on the same k-points, another state, with a net moment of 1.0 μB per formula unit, has a gap that is 0.06 eV narrower. The list leaves out further states, from 0.0 up."]}}